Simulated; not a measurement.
{"series": "Guests making the same hops into vacancies of amorphous WSi₂, in which only the guest changes", "guest": "Cu", "host": "amorphous WSi₂", "what": "One Cu atom on a site of W, hopping into a vacancy of that site's element beside it. A real glass needn't diffuse by vacancies, which can close up, above all when it's warm.", "method": "Plane-wave PAW DFT in our DFT code, in neutral cells at the host's own lattice, with a Gaussian smearing of 0.1 eV and no vibrational terms. r²SCAN relaxed the atoms to about 0.025 eV/Å, and ran climbing-image elastic bands to 0.06, at the one k-point (¼, ¼, ¼) and without the program's default test that a top has only one unstable direction. Its energies are single points with a search for lower electronic states, on a shifted 2×2×2 mesh, with a smooth cutoff centred on 510 eV, and are extrapolated to no smearing. PBEsol and RPBE have the same structures, scaled to the host's volume in that functional, with no relaxation or search of their own, so a very low barrier can come out negative. They start from r²SCAN's state, or for a foreign guest from V to Ni afresh, with a moment on it.", "search": "The learned potential PET-MAD-S 1.6 tried 24 random vacancies, each with up to three of its nearest like atoms. 23 stayed open at both ends of a hop with a barrier, and each took its easiest such hop. r²SCAN ran 12 of them for the host's own atom, and these are among those that it confirmed. So they aren't a fair sample of all its sites, and probably favour that atom over a guest. A guest starts from that atom's band. The potential also relaxed three bowed paths for it, and r²SCAN ran the lowest that went another way, if that was about as low. Other neighbours' hops, and the vacancy's way back round the guest, weren't tried.", "definitions": "The substitution energy is that of exchanging a host atom for the guest, with both elements as reservoirs. It and the binding count from any lower state to which the host relaxed once its atom was put back (host_settled_by_eV). A vacancy's formation energy is against its own element too. The binding is positive where the guest makes the vacancy cheaper to form. The barrier is the path's top over its start. The activation over the host's own atom is the guest's barrier, less that atom's on the same hop and less the binding. An element's reference is its crystal, relaxed in each functional: face-centred cubic Cu; body-centred cubic W. A rate is (kT/h) exp(−barrier/kT), with that prefactor assumed, for a guest that is already at the start. It ignores the hop back, and so is no rate of diffusion. Neighbours lie within 0.45 Å of the sum of the two covalent radii. Charges and volumes are Bader's, and are null where the program warned of unstable basins at or beside the guest, and for Be, whose charges proved erratic. Moments are Hirshfeld's, and in a host that is otherwise no magnet a small one on the cell alone may be an artefact. atoms_near lists those within 3.6 Å of the guest, by their x, y and z from it in Å. band is at the one k-point, and gives each image's distance of the guest from its start in Å, and its energy in eV. Of the other bands, an unfinished one was usually stopped as too high, so its top is no saddle, and one to no well ends under 0.05 eV below its top. band's_warnings are the program's own codes. estimated_change_at_a_relaxed_volume_eV comes from the pressures and the bulk modulus, and isn't included in any value.", "lab_check": "This sort of host hasn't been checked. In metallic glasses, changes between guests in the main method's mean activation over the host's own atom missed those in measured activation energies of diffusion by 105% of their size.", "known_errors": "Sites differ, and one guest's barriers in one host scatter by a median 60% of their mean. A missed path leaves a barrier too high. Twice as many bowed paths from another seed moved 48 barriers by a mean of 0.000 eV (0.0% of their mean size). Going from the one k-point to the mesh moved 1309 barriers of voids and vacancies by a mean of 0.05 eV (5% of their mean size), and a 3×3×3 mesh then moved 16 voids' barriers by a mean of 0.02 eV (1% of their mean size). VASP's r²SCAN, on the same structures, differed from 23 barriers by a mean of 0.005 eV (0.5% of their mean size). The test of a top's order left 13 voids' barriers unchanged, 12 of them in metallic glasses. Three more, in trial cells of nitrides, gave no comparison, as the repeat found a lower start. No larger cell was tried.", "the_host": {"cells": "3 periodic cells with no surface, chosen from four or five for a low energy and no strong Bragg peak, though so small a cell can be partly ordered or demixed. Learned potentials quenched them from the melt (NEP89, under 1 GPa, at about 2 and 10 K/ps). The learned PET-MAD-S 1.6 annealed each briefly and kept whichever of 580 or more local disturbances, swaps of unlike atoms among them, lowered it, and r²SCAN relaxed it to about zero stress. Such a glass can still settle further, and a deposited film can be more porous, less pure or crystalline.", "atoms_in_a_cell": {"Si": 72, "W": 36}, "in_r²SCAN_without_spin": {"density_g_cm3": 9.02, "one_cell's_rough_bulk_modulus_GPa": 180, "states_at_the_Fermi_level_per_eV_and_atom": 0.32, "mean_Bader_charges_e": {"Si": -0.1, "W": 0.2}}}, "over_the_hops": {"on_W_sites": {"substitution_energy_eV": {"count": 4, "mean": {"r²SCAN": 1.04, "PBEsol": 1.03, "RPBE": 0.97}, "r²SCAN's_range": [1.72], "r²SCAN's_standard_error": 0.29, "methods'_agreement_beyond_0.05_eV": {"on_each_member's_sign": {"agree": 4, "disagree": 0}, "on_each_pair's_order": {"agree": 5, "disagree": 0, "too_close_to_tell": 1}}}, "binding_to_the_vacancy_eV": {"count": 3, "mean": {"r²SCAN": 0.34, "PBEsol": 0.23, "RPBE": 0.24}, "r²SCAN's_range": [0.21, 0.5], "r²SCAN's_standard_error": 0.09, "methods'_agreement_beyond_0.05_eV": {"on_each_member's_sign": {"agree": 2, "disagree": 0, "too_close_to_tell": 1}, "on_each_pair's_order": {"agree": 3, "disagree": 0}}}, "barrier_eV": {"count": 4, "mean": {"RPBE": 0.66}, "r²SCAN's_range": [0.7], "r²SCAN's_standard_error": 0.01, "methods'_agreement_beyond_0.05_eV": {"on_each_member's_sign": {"agree": 4, "disagree": 0}, "on_each_pair's_order": {"agree": 0, "disagree": 1, "too_close_to_tell": 5}}}, "activation_over_the_host's_own_atom_eV": {"count": 3, "mean": {"r²SCAN": -1.72, "PBEsol": -1.57, "RPBE": -1.58}, "r²SCAN's_range": [-2.33, -1.03], "r²SCAN's_standard_error": 0.38, "methods'_agreement_beyond_0.05_eV": {"on_each_member's_sign": {"agree": 3, "disagree": 0}, "on_each_pair's_order": {"agree": 3, "disagree": 0}}}}}, "hops": [{"hop": 1, "cell": 1, "between_sites_of": "W", "no_binding": "Beside the vacancy the guest led to an arrangement that is lower for the host's own atom too, and that gain would count as binding.", "barrier_eV": {"PBEsol": 0.53, "RPBE": 0.55}, "end_over_start_eV": {"PBEsol": 0.07, "RPBE": 0.16}, "substitution_energy_eV": {"r²SCAN": 1.72, "PBEsol": 1.63, "RPBE": 1.58}, "barrier_of_the_host's_own_atom_eV": {"r²SCAN": 3.1, "PBEsol": 2.87, "RPBE": 2.85}, "vacancy's_formation_energy_with_no_guest_eV": {"PBEsol": 0.67, "RPBE": 0.39}, "log10_of_the_hop's_rate_per_s": {"100 °C": {"r²SCAN": 2.7, "PBEsol": 5.7, "RPBE": 5.5, "spread": 3.0}, "400 °C": {"r²SCAN": 7.5, "PBEsol": 9.2, "RPBE": 9.0, "spread": 1.7}}, "in_r²SCAN": {"with_no_vacancy": {"distance_from_the_site_Å": 0.3, "neighbours": {"Si": {"count": 8, "shortest_Å": 2.37, "mean_Å": 2.53}, "W": {"count": 2, "shortest_Å": 2.92, "mean_Å": 3.11}}, "charge_e": -0.21, "volume_Å³": 12.6, "moment_μB": 0.0}, "at_the_start": {"neighbours": {"Si": {"count": 8, "shortest_Å": 2.46, "mean_Å": 2.53}}, "charge_e": -0.22, "volume_Å³": 13.5, "moment_μB": 0.0}, "at_the_top": {"neighbours": {"Si": {"count": 4, "shortest_Å": 2.23, "mean_Å": 2.37}, "W": {"count": 1, "shortest_Å": 2.9, "mean_Å": 2.9}}, "charge_e": -0.17, "volume_Å³": 14.6, "moment_μB": 0.0, "atoms_near": "Si -0.21 -2.18 0.46; Si 1.90 0.27 1.41; Si -2.17 0.18 -1.05; Si -0.52 0.95 2.19; W -0.78 -1.76 -2.17; Si 1.03 2.60 -1.42; Si 2.55 -1.95 -0.43; Si 0.63 2.92 1.26; Si 2.66 0.78 -1.68; Si -0.68 0.43 -3.21"}, "moving_most_across_the_top": "Si, 2.2 Å from the guest", "at_the_end": {"neighbours": {"Si": {"count": 5, "shortest_Å": 2.28, "mean_Å": 2.43}, "W": {"count": 1, "shortest_Å": 2.6, "mean_Å": 2.6}}, "charge_e": -0.27, "volume_Å³": 13.9, "moment_μB": 0.0}, "jump_Å": 2.74, "neighbours_left_behind": 6, "other_atoms_that_moved_over_1_Å": ["Si 1.5", "Si 1.4", "Si 1.3", "Si 1.1"], "band": [[0.0, 0.0], [0.2, 0.29], [0.2, -0.01], [0.3, 0.11], [0.2, 0.35], [0.4, 0.41], [1.4, 0.64], [2.3, 0.33], [2.5, 0.77], [2.9, 0.33], [2.7, 0.21]], "band's_warnings": ["neb_end_point"], "moved_with_spin": false, "rise_in_the_cell's_pressure_from_start_to_top_GPa": -0.25, "estimated_change_at_a_relaxed_volume_eV": {"barrier": 0.0}}}, {"hop": 2, "cell": 1, "between_sites_of": "W", "barrier_eV": {"PBEsol": 0.78, "RPBE": 0.65}, "end_over_start_eV": {"r²SCAN": -0.17, "PBEsol": -0.1}, "substitution_energy_eV": {"r²SCAN": 0.64, "PBEsol": 0.52, "RPBE": 0.53}, "binding_to_the_vacancy_eV": {"r²SCAN": 0.21, "PBEsol": -0.01, "RPBE": 0.05}, "activation_over_the_host's_own_atom_eV": {"r²SCAN": -1.81, "PBEsol": -1.64, "RPBE": -1.63}, "barrier_of_the_host's_own_atom_eV": {"r²SCAN": 2.32, "PBEsol": 2.43, "RPBE": 2.23}, "vacancy's_formation_energy_with_no_guest_eV": {"r²SCAN": 2.34, "PBEsol": 2.19, "RPBE": 1.98}, "log10_of_the_hop's_rate_per_s": {"100 °C": {"r²SCAN": 3.0, "PBEsol": 2.4, "RPBE": 4.1, "spread": 1.7}, "400 °C": {"r²SCAN": 7.7, "PBEsol": 7.3, "RPBE": 8.2, "spread": 0.9}}, "in_r²SCAN": {"with_no_vacancy": {"distance_from_the_site_Å": 0.3, "neighbours": {"Si": {"count": 7, "shortest_Å": 2.42, "mean_Å": 2.58}, "W": {"count": 5, "shortest_Å": 2.71, "mean_Å": 2.96}}, "charge_e": -0.08, "volume_Å³": 11.5, "moment_μB": 0.0}, "at_the_start": {"neighbours": {"Si": {"count": 6, "shortest_Å": 2.37, "mean_Å": 2.55}, "W": {"count": 4, "shortest_Å": 2.74, "mean_Å": 2.85}}, "charge_e": -0.12, "volume_Å³": 12.2, "moment_μB": 0.0, "atoms_near": "Si -1.27 -0.89 -1.80; Si -0.05 -1.57 1.82; Si 1.51 -1.25 -1.42; Si -0.53 1.96 -1.54; Si -0.88 2.39 0.96; W 1.16 1.12 2.22; W 2.37 -1.22 0.89; Si -2.50 -1.23 0.42; W -1.82 0.33 2.27; W -2.67 1.04 -0.59; Si 2.03 1.31 -1.87; Si 1.63 2.64 0.09"}, "at_the_top": {"neighbours": {"Si": {"count": 4, "shortest_Å": 2.24, "mean_Å": 2.3}, "W": {"count": 2, "shortest_Å": 2.72, "mean_Å": 3.04}}, "charge_e": -0.27, "volume_Å³": 14.8, "moment_μB": 0.0, "atoms_near": "Si 0.29 -0.15 2.22; Si -1.15 0.69 -1.80; Si 1.82 -0.31 -1.39; Si -2.33 0.06 0.47; W 2.53 -0.16 1.01; Si -0.42 -2.80 1.77; W -1.70 1.56 2.44; Si -2.76 -1.58 -1.30; Si -0.41 3.15 -1.42; W 1.33 2.24 2.32; Si 2.18 -2.72 0.55; W -2.62 2.36 -0.50"}, "moving_most_across_the_top": "the guest", "at_the_end": {"neighbours": {"Si": {"count": 8, "shortest_Å": 2.4, "mean_Å": 2.58}, "W": {"count": 1, "shortest_Å": 3.07, "mean_Å": 3.07}}, "charge_e": -0.09, "volume_Å³": 12.8, "moment_μB": 0.0}, "jump_Å": 2.65, "neighbours_left_behind": 5, "other_atoms_that_moved_over_1_Å": [], "band": [[0.0, 0.0], [0.1, -0.02], [0.1, 0.02], [0.2, 0.1], [0.7, 0.43], [1.2, 0.6], [1.6, 0.47], [2.2, 0.06], [2.5, -0.16], [2.7, -0.28], [2.6, -0.26]], "band's_warnings": ["neb_end_point"], "moved_with_spin": false, "rise_in_the_cell's_pressure_from_start_to_top_GPa": 0.35, "estimated_change_at_a_relaxed_volume_eV": {"barrier": 0.01}}}, {"hop": 3, "cell": 2, "between_sites_of": "W", "barrier_eV": {"r²SCAN": 0.7, "PBEsol": 0.99}, "end_over_start_eV": {"r²SCAN": 0.36, "PBEsol": 0.37, "RPBE": 0.29}, "substitution_energy_eV": {"PBEsol": 0.56}, "binding_to_the_vacancy_eV": {"r²SCAN": 0.31, "PBEsol": 0.25, "RPBE": 0.21}, "activation_over_the_host's_own_atom_eV": {"r²SCAN": -1.03, "RPBE": -0.92}, "barrier_of_the_host's_own_atom_eV": {"r²SCAN": 1.42, "PBEsol": 1.6, "RPBE": 1.46}, "vacancy's_formation_energy_with_no_guest_eV": {"PBEsol": 1.51, "RPBE": 1.26}, "log10_of_the_hop's_rate_per_s": {"100 °C": {"r²SCAN": 3.4, "PBEsol": -0.5, "RPBE": 2.6, "spread": 3.9}, "400 °C": {"r²SCAN": 7.9, "PBEsol": 5.7, "RPBE": 7.5, "spread": 2.2}}, "in_r²SCAN": {"with_no_vacancy": {"distance_from_the_site_Å": 0.6, "neighbours": {"Si": {"count": 6, "shortest_Å": 2.33, "mean_Å": 2.49}, "W": {"count": 3, "shortest_Å": 2.72, "mean_Å": 2.82}}, "charge_e": -0.19, "volume_Å³": 12.5, "moment_μB": 0.0}, "at_the_start": {"neighbours": {"Si": {"count": 6, "shortest_Å": 2.31, "mean_Å": 2.45}, "W": {"count": 2, "shortest_Å": 2.6, "mean_Å": 2.85}}, "charge_e": -0.31, "volume_Å³": 13.7, "moment_μB": 0.0, "atoms_near": "Si -0.72 -2.19 -0.01; Si 0.01 -0.67 -2.28; Si -0.56 -0.16 2.33; Si -1.08 2.23 0.10; Si -2.33 0.20 -0.94; W 1.01 1.94 1.42; Si 2.55 0.19 0.57; W -2.70 -0.97 1.18; Si 0.67 -2.85 1.94"}, "at_the_top": {"neighbours": {"Si": {"count": 6, "shortest_Å": 2.32, "mean_Å": 2.47}}, "charge_e": -0.2, "volume_Å³": 14.3, "moment_μB": 0.0, "atoms_near": "Si -1.91 -0.53 1.22; Si 2.08 -0.20 -1.05; Si -0.24 1.53 -1.76; Si 1.45 -1.71 0.78; Si -1.52 -1.94 -0.81; Si -0.01 -0.87 2.69; Si 0.34 -2.18 -2.32; Si 1.86 2.28 1.35; Si 2.78 0.06 1.91; Si -1.38 1.79 2.60; Si -1.07 -3.06 1.29"}, "moving_most_across_the_top": "the guest", "at_the_end": {"neighbours": {"Si": {"count": 6, "shortest_Å": 2.37, "mean_Å": 2.46}, "W": {"count": 3, "shortest_Å": 2.94, "mean_Å": 2.97}}, "charge_e": -0.19, "volume_Å³": 13.8, "moment_μB": 0.0}, "jump_Å": 2.87, "neighbours_left_behind": 6, "other_atoms_that_moved_over_1_Å": ["Si 1.2"], "band": [[0.0, 0.0], [0.0, 0.01], [0.6, 0.4], [1.3, 0.63], [1.9, 0.49], [2.0, 0.46], [2.3, 0.78], [2.7, 0.62], [2.9, 0.45], [2.9, 0.36], [2.9, 0.34]], "other_bands'_tops_eV": ["0.98 (unfinished)"], "moved_with_spin": false, "rise_in_the_cell's_pressure_from_start_to_top_GPa": 0.76, "estimated_change_at_a_relaxed_volume_eV": {"barrier": 0.0}}, "notes_on_the_results": {"doubts": ["At the end, a host atom lies over 1 Å from its place in the hop of the host's own atom."]}}, {"hop": 4, "cell": 3, "between_sites_of": "W", "barrier_eV": {"PBEsol": 0.72, "RPBE": 0.67}, "end_over_start_eV": {"r²SCAN": 0.22, "PBEsol": 0.16, "RPBE": 0.24}, "substitution_energy_eV": {"r²SCAN": 1.34, "PBEsol": 1.4, "RPBE": 1.28}, "binding_to_the_vacancy_eV": {"r²SCAN": 0.5, "PBEsol": 0.45, "RPBE": 0.47}, "activation_over_the_host's_own_atom_eV": {"r²SCAN": -2.33, "PBEsol": -2.2, "RPBE": -2.19}, "barrier_of_the_host's_own_atom_eV": {"r²SCAN": 2.56, "PBEsol": 2.48, "RPBE": 2.4}, "vacancy's_formation_energy_with_no_guest_eV": {"r²SCAN": 1.39, "PBEsol": 1.53, "RPBE": 1.28}, "log10_of_the_hop's_rate_per_s": {"100 °C": {"r²SCAN": 3.0, "PBEsol": 3.1, "RPBE": 3.8, "spread": 0.8}, "400 °C": {"r²SCAN": 7.6, "PBEsol": 7.7, "RPBE": 8.1, "spread": 0.5}}, "in_r²SCAN": {"with_no_vacancy": {"distance_from_the_site_Å": 0.3, "neighbours": {"Si": {"count": 6, "shortest_Å": 2.3, "mean_Å": 2.41}, "W": {"count": 3, "shortest_Å": 2.89, "mean_Å": 2.99}}, "charge_e": -0.18, "volume_Å³": 12.3, "moment_μB": 0.0}, "at_the_start": {"neighbours": {"Si": {"count": 6, "shortest_Å": 2.26, "mean_Å": 2.4}, "W": {"count": 2, "shortest_Å": 2.85, "mean_Å": 2.96}}, "charge_e": -0.26, "volume_Å³": 12.8, "moment_μB": 0.0, "atoms_near": "Si 1.75 -1.05 0.96; Si -2.12 0.79 -0.61; Si 0.40 0.68 2.25; Si -0.43 -2.36 -0.41; Si 0.92 -0.41 -2.24; Si 1.18 1.81 -1.34; W -1.53 -0.99 -2.20; W 2.65 1.36 0.71; Si -1.03 -2.31 1.90; Si -2.79 0.25 1.58; Si -1.30 3.01 -0.80"}, "at_the_top": {"neighbours": {"Si": {"count": 5, "shortest_Å": 2.28, "mean_Å": 2.46}, "W": {"count": 1, "shortest_Å": 2.74, "mean_Å": 2.74}}, "charge_e": null, "moment_μB": 0.0, "atoms_near": "Si 1.34 -1.56 0.97; Si -0.51 0.81 -2.13; Si 1.97 0.75 1.10; Si -1.14 -1.45 -1.70; W 1.77 1.67 -1.25; Si -2.04 -1.92 0.33; Si -0.50 2.81 -0.68; Si -0.76 1.00 2.69; Si -0.74 -1.53 2.47; Si -2.73 0.20 1.42; Si 2.07 -0.40 -2.67; W 0.55 2.98 1.63; Si -2.90 2.02 -0.21"}, "moving_most_across_the_top": "the guest", "at_the_end": {"neighbours": {"Si": {"count": 7, "shortest_Å": 2.34, "mean_Å": 2.54}, "W": {"count": 2, "shortest_Å": 2.72, "mean_Å": 2.76}}, "charge_e": -0.06, "volume_Å³": 12.1, "moment_μB": 0.0}, "jump_Å": 3.58, "neighbours_left_behind": 7, "other_atoms_that_moved_over_1_Å": [], "band": [[0.0, 0.0], [0.0, 0.01], [1.1, 0.24], [1.5, 0.55], [1.5, 0.73], [1.5, 0.8], [1.5, 0.37], [1.6, 0.23], [1.7, 0.32], [2.7], [3.6, 0.4]], "other_bands'_tops_eV": ["0.85"], "moved_with_spin": false, "rise_in_the_cell's_pressure_from_start_to_top_GPa": -0.02, "estimated_change_at_a_relaxed_volume_eV": {"barrier": 0.0}}}], "run_times": ["r²SCAN relaxations and elastic bands in our DFT code, for a hop into a vacancy, 8 runs (107 atoms): 31 to 56 s each on one H200.", "searches for lower electronic states, and single points in r²SCAN, PBEsol and RPBE, in our DFT code, 14 runs (107 to 108 atoms): 21 to 77 s each on one H200.", "a search for paths on the learned potential PET-MAD-S 1.6, 4 runs (107 atoms): 499 to 560 s each on 4 vCPUs (Intel Xeon).", "r²SCAN relaxations in our DFT code, of a guest on the host's site, 4 runs (108 atoms): 79 to 100 s each on 8 vCPUs (AMD EPYC).", "r²SCAN relaxation of an element's crystal in our DFT code, 2 runs (1 atoms): 9 s each on 8 vCPUs (AMD EPYC).", "PBEsol relaxation of an element's crystal in our DFT code, 2 runs (1 atoms): 7 s each on 8 vCPUs (AMD EPYC).", "RPBE relaxation of an element's crystal in our DFT code, 2 runs (1 atoms): 8 s each on 8 vCPUs (AMD EPYC).", "searches for lower electronic states, and single points in r²SCAN, PBEsol and RPBE, in our DFT code (108 atoms): 27 s on one H100."]}